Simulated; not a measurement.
{"formula": "Rb3AgPu2Se6", "space_group": "C2/m", "property": "orbital make-up of the electronic states", "method": {"name": "r²SCAN+rVV10, with Löwdin's projections of the states", "program": "our DFT code", "known_error": "In our tests on 61 crystals, our DFT code and VASP agreed within 0.05 eV on a centre and 1 point on a share nine times in ten, but another choice of orbitals often changes a share by 10 to 60% of itself, and typically moves a centre by 0.1 eV, or by 0.3 for an early metal's d and 0.7 for a metal's p."}, "notes": ["Our DFT code projects the states on free atoms' orbitals, made orthogonal by Löwdin's method, and our own script averages over energy, so counts and shares are approximate.", "A shell's centre is the mean energy of the middle 80% of its filled states, over all its element's atoms, and its marks are the means around their 10% and 90% points. Its count includes its share of the bonds, so a formally empty shell has one too.", "Energies are from the valence-band top, and states are counted down to −12 eV, or −17 for Rb 4p, Pu 6d and Se 4p. A shell may have gaps between its marks, so its centre is a mean and needn't be a level. Weight in a distant band can pull a mark far out, and the centre too.", "In reality the 5f states of Pu are much changed by spin–orbit coupling and by correlation, which are left out, so their figures are only a rough guide.", "The shares of the highest filled and the lowest empty state are means over any states that are degenerate with them. Those within 0.3 eV can differ, since a flatter band nearby can outweigh that state.", "The rest of the states lies in shells that aren't named, such as most elements' outer s, or in no orbital, as between the atoms. Most metals' empty p shells aren't projected on, so their neighbours' counts and shares take in part of that weight.", "The d shell of Pu is wide enough to take in part of the neighbours' states, so its weight in the filled states can be too high.", "These states are calculated without spin–orbit coupling, which would split Rb 4p and Se 4p.", "The remaining notes are on the crystal's structure and ground state.", "A partly filled 5f shell has several states in r²SCAN, and a calculation can end in one that is up to 0.1 eV per atom above the lowest, with another gap and another ranking of the magnetic orders.", "r²SCAN puts the filled 5f levels of plutonium too high and the empty ones too low, so the real gap may be much wider than r²SCAN's.", "r²SCAN+rVV10 can choose the wrong magnetic order, or give one to a crystal that really has none."], "caution": "The crystal's structure or ground state is in some doubt; see the notes after the results.", "structure": {"cell": {"a": 7.342, "b": 12.524, "c": 8.182, "beta": 106.48}, "sites": [["Rb", "2a", 0, 0, 0], ["Rb", "4g", 0, 0.3429, 0], ["Ag", "2d", 0, 0.5, 0.5], ["Pu", "4h", 0, 0.1681, 0.5], ["Se", "4i", 0.2198, 0, 0.6907], ["Se", "8j", 0.2408, 0.3257, 0.6998]], "relaxed_in": "r²SCAN+rVV10", "starting_structure": "a calculated one from the Alexandria database"}, "values": {"filled_shells": {"Rb 4p": {"electrons_per_atom": 6.0, "centre_eV": -10.78, "lower_mark_eV": -11.3, "upper_mark_eV": -10.6}, "Ag 4d": {"electrons_per_atom": 9.9, "centre_eV": -2.78, "lower_mark_eV": -3.3, "upper_mark_eV": -1.2}, "Pu 6d": {"electrons_per_atom": 2.4, "centre_eV": null, "lower_mark_eV": null, "upper_mark_eV": -1.3}, "Pu 5f": {"electrons_per_atom": 5.1, "centre_eV": -1.37, "lower_mark_eV": -2.1, "upper_mark_eV": -0.4}, "Se 4p": {"electrons_per_atom": 4.7, "centre_eV": -1.76, "lower_mark_eV": -3.1, "upper_mark_eV": -0.4}}, "shares_within_0.3_eV_of_the_valence_band_top_percent": {"Se 4p": 62, "Pu 5f": 16, "Ag 4d": 15, "Pu 6d": 3, "the rest": 3}, "shares_within_0.3_eV_of_the_conduction_band_bottom_percent": {"Pu 5f": 80, "Se 4p": 15, "Pu 6d": 2, "Ag 4d": 1, "the rest": 2}, "shares_of_the_highest_filled_state_percent": {"Se 4p": 56, "Pu 5f": 29, "Ag 4d": 10, "Pu 6d": 1, "the rest": 3}, "shares_of_the_lowest_empty_state_percent": {"Pu 5f": 88, "Se 4p": 8, "Pu 6d": 2, "Ag 4d": 1, "the rest": 2}}, "ground_state": {"method": "r²SCAN+rVV10", "program": "our DFT code", "energy_above_hull_meV_per_atom": 59, "magnetic_order": "antiferromagnetic"}, "notes_on_the_results": {"notes": ["Part of Pu 6d lies far down, among the s bands, which pull its lower mark down to −12.0 eV, and can pull its centre too, which comes out at −3.95 eV, so neither is given as a value.", "The highest energy at which Rb 4p holds most of the states is −10.34 eV, and the next band begins 6.65 eV above that.", "The remaining notes are on the crystal's structure and ground state.", "The ground state's moments on plutonium are the spins alone, without the orbital moments that spin–orbit coupling brings. The real moments on plutonium, and their order, may be quite different, or they may vanish.", "The ground state's band edges weren't searched for again with spin–orbit coupling, so its gap with that may be too wide."]}, "run_times": {"this_property": ["Our DFT code, r²SCAN+rVV10 single point with density of states (24 atoms, 36 k-points, 288-point k-mesh for the density of states, spin-polarised): 6.7 min on 16 vCPUs (Intel Xeon)."]}}